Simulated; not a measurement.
{"formula": "C10H14N2O4", "space_group": "P-1", "property": "electric field gradients and quadrupole couplings", "method": {"name": "r²SCAN+rVV10", "program": "dft", "known_error": "In our tests on 74 crystals, 83 quadrupole couplings of various elements lay typically 10% from the measured ones, and within 25% four times in five, though small ones can be far off."}, "notes": ["The gradients are for atoms at rest. Vzz is the tensor's principal value of largest size. A coupling is the size of eQVzz/h, for the isotope's tabulated quadrupole moment Q (Stone, IAEA, INDC(NDS)-0833, 2021). A site's number counts its element's sites in the structure's order.", "Our tests had no ²H, and no ¹⁴N in a molecule. Where water or a CH₃, NH₃ or NH₄ group turns, a measured coupling is an average, and can be far smaller."], "caution": "Some of these results are doubtful; see the notes after them.", "values": {"sites": {"C1": {"Vzz_1e21_V_per_m2": 0.41, "asymmetry": 0.69}, "C2": {"Vzz_1e21_V_per_m2": -0.192, "asymmetry": 0.14}, "C3": {"Vzz_1e21_V_per_m2": 3.52, "asymmetry": 0.67}, "C4": {"Vzz_1e21_V_per_m2": 3.59, "asymmetry": 0.64}, "C5": {"Vzz_1e21_V_per_m2": 3.62, "asymmetry": 0.62}, "C6": {"Vzz_1e21_V_per_m2": 3.42, "asymmetry": 0.29}, "C7": {"Vzz_1e21_V_per_m2": 3.5, "asymmetry": 0.69}, "C8": {"Vzz_1e21_V_per_m2": 3.4, "asymmetry": 0.42}, "C9": {"Vzz_1e21_V_per_m2": 3.32, "asymmetry": 0.4}, "C10": {"Vzz_1e21_V_per_m2": 3.26, "asymmetry": 0.26}, "H1": {"Vzz_1e21_V_per_m2": 2.62, "asymmetry": 0.06, "isotope": "2H", "quadrupole_coupling_size_MHz": 0.181, "highest_NQR_line_MHz": 0.139}, "H2": {"Vzz_1e21_V_per_m2": 2.9, "asymmetry": 0.09, "isotope": "2H", "quadrupole_coupling_size_MHz": 0.2, "highest_NQR_line_MHz": 0.155}, "H3": {"Vzz_1e21_V_per_m2": 2.95, "asymmetry": 0.13, "isotope": "2H", "quadrupole_coupling_size_MHz": 0.204, "highest_NQR_line_MHz": 0.159}, "H4": {"Vzz_1e21_V_per_m2": 3.09, "asymmetry": 0.18, "isotope": "2H", "quadrupole_coupling_size_MHz": 0.214, "highest_NQR_line_MHz": 0.17}, "H5": {"Vzz_1e21_V_per_m2": 2.6, "asymmetry": 0.07, "isotope": "2H", "quadrupole_coupling_size_MHz": 0.18, "highest_NQR_line_MHz": 0.138}, "H6": {"Vzz_1e21_V_per_m2": 2.66, "asymmetry": 0.06, "isotope": "2H", "quadrupole_coupling_size_MHz": 0.184, "highest_NQR_line_MHz": 0.141}, "H7": {"Vzz_1e21_V_per_m2": 2.74, "asymmetry": 0.07, "isotope": "2H", "quadrupole_coupling_size_MHz": 0.189, "highest_NQR_line_MHz": 0.145}, "H8": {"Vzz_1e21_V_per_m2": 2.54, "asymmetry": 0.07, "isotope": "2H", "quadrupole_coupling_size_MHz": 0.175, "highest_NQR_line_MHz": 0.135}, "H9": {"Vzz_1e21_V_per_m2": 3.09, "asymmetry": 0.17, "isotope": "2H", "quadrupole_coupling_size_MHz": 0.213, "highest_NQR_line_MHz": 0.169}, "H10": {"Vzz_1e21_V_per_m2": 3.06, "asymmetry": 0.18, "isotope": "2H", "quadrupole_coupling_size_MHz": 0.212, "highest_NQR_line_MHz": 0.169}, "H11": {"Vzz_1e21_V_per_m2": 2.64, "asymmetry": 0.08, "isotope": "2H", "quadrupole_coupling_size_MHz": 0.183, "highest_NQR_line_MHz": 0.141}, "H12": {"Vzz_1e21_V_per_m2": 3.08, "asymmetry": 0.17, "isotope": "2H", "quadrupole_coupling_size_MHz": 0.213, "highest_NQR_line_MHz": 0.168}, "H13": {"Vzz_1e21_V_per_m2": 2.7, "asymmetry": 0.07, "isotope": "2H", "quadrupole_coupling_size_MHz": 0.186, "highest_NQR_line_MHz": 0.143}, "H14": {"Vzz_1e21_V_per_m2": 2.62, "asymmetry": 0.07, "isotope": "2H", "quadrupole_coupling_size_MHz": 0.181, "highest_NQR_line_MHz": 0.139}, "O1": {"Vzz_1e21_V_per_m2": -16.0, "asymmetry": 0.99, "isotope": "17O", "quadrupole_coupling_size_MHz": 9.89, "highest_NQR_line_MHz": 2.62}, "O2": {"Vzz_1e21_V_per_m2": -13.8, "asymmetry": 0.43, "isotope": "17O", "quadrupole_coupling_size_MHz": 8.57, "highest_NQR_line_MHz": 2.49}, "O3": {"Vzz_1e21_V_per_m2": -14.0, "asymmetry": 0.41, "isotope": "17O", "quadrupole_coupling_size_MHz": 8.64, "highest_NQR_line_MHz": 2.51}, "O4": {"Vzz_1e21_V_per_m2": 15.9, "asymmetry": 0.98, "isotope": "17O", "quadrupole_coupling_size_MHz": 9.86, "highest_NQR_line_MHz": 2.62}, "N1": {"Vzz_1e21_V_per_m2": -4.97, "asymmetry": 0.48, "Vzz_axis": "at 90° to the line to its nearest atom, an H", "isotope": "14N", "quadrupole_coupling_size_MHz": 2.46, "highest_NQR_line_MHz": 2.13}, "N2": {"Vzz_1e21_V_per_m2": -5.24, "asymmetry": 0.49, "Vzz_axis": "at 90° to the line to its nearest atom, an H", "isotope": "14N", "quadrupole_coupling_size_MHz": 2.59, "highest_NQR_line_MHz": 2.26}}}, "structure": {"cell": {"a": 5.109, "b": 9.676, "c": 10.401, "alpha": 74.38, "beta": 75.9, "gamma": 83.26}, "sites": [["C", "2i", 0.0274, 0.2776, 0.4164], ["C", "2i", 0.0835, 0.8121, 0.2874], ["C", "2i", 0.0919, 0.2965, 0.6412], ["C", "2i", 0.1489, 0.8318, 0.5153], ["C", "2i", 0.1541, 0.3441, 0.4866], ["C", "2i", 0.1828, 0.3451, 0.8457], ["C", "2i", 0.205, 0.8767, 0.3606], ["C", "2i", 0.3013, 0.4631, 0.8807], ["C", "2i", 0.4066, 0.816, 0.8715], ["C", "2i", 0.4548, 0.0448, 0.1591], ["H", "2i", 0.0328, 0.6572, 0.1074], ["H", "2i", 0.0681, 0.3116, 0.3057], ["H", "2i", 0.1248, 0.8453, 0.1769], ["H", "2i", 0.1645, 0.86, 0.7465], ["H", "2i", 0.2092, 0.5681, 0.8364], ["H", "2i", 0.249, 0.4467, 0.9918], ["H", "2i", 0.2799, 0.2411, 0.8874], ["H", "2i", 0.2729, 0.0662, 0.1175], ["H", "2i", 0.3444, 0.4416, 0.6319], ["H", "2i", 0.3643, 0.5029, 0.2605], ["H", "2i", 0.3893, 0.7626, 0.9799], ["H", "2i", 0.4528, 0.0148, 0.3722], ["H", "2i", 0.4069, 0.0306, 0.8904], ["H", "2i", 0.4676, 0.2564, 0.1866], ["O", "2i", 0.1426, 0.8374, 0.8467], ["O", "2i", 0.2639, 0.8981, 0.5727], ["O", "2i", 0.3154, 0.4427, 0.4314], ["O", "2i", 0.4133, 0.5382, 0.16], ["N", "2i", 0.2165, 0.3673, 0.6987], ["N", "2i", 0.3754, 0.9802, 0.3052]], "relaxed_in": "r²SCAN+rVV10", "starting_structure": "a measured one from the Crystallography Open Database"}, "ground_state": {"method": "r²SCAN+rVV10", "program": "dft", "energy_above_hull_meV_per_atom": 196, "magnetic_order": "none"}, "notes_on_the_results": {"notes": ["By Löwdin's projections, N1's p orbital along the axis of Vzz holds 1.50 electrons, and the two across it 1.25 each on average; N2's p orbital along the axis of Vzz holds 1.51 electrons, and the two across it 1.25 each on average. These counts move charge from anions to cations, so they compare only between sites with like neighbours, and to about 0.03 electron. In our tests such counts followed large changes of a gradient, but not always those of about 10%.", "Where the asymmetry is near 1, Vzz's sign and axis say little.", "The remaining notes are on the crystal's structure and ground state.", "Its volume ends 6% smaller than in the measured structure from which it began. The calculation leaves out thermal and zero-point expansion.", "Another structure of this formula, in space group P2_1/c, made of separate C₅H₇O₂N molecules, lies 63 meV per atom below the crystal.", "In our tests on crystals of molecules, so narrow a gap in r²SCAN+rVV10 was typically 25 to 40% narrower than HSE06's, which may itself be too narrow."]}, "run_times": {"this_property": ["r²SCAN+rVV10 single point with electric field gradients (60 atoms, 96 k-points): 31 s on 16 vCPUs (Intel Xeon).", "r²SCAN+rVV10 single point (60 atoms, 96 k-points): 62 s on 16 vCPUs (Intel Xeon).", "Together these used 25 vCPU-minutes."]}}